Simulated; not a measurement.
{"formula": "Ba2MgGa4Sn3", "space_group": "P-4m2", "property": "optical response and colour of a metal", "method": {"name": "r²SCAN", "program": "dft", "known_error": "In our tests on 21 metals, its reflectance near 633 nm missed the measured one by 4 percentage points in the median, but by 19 to 28 in copper, TiN and AuAl₂, and in an earlier test by 38 in VN."}, "notes": ["The spectrum is that of independent particles, without local fields or spin–orbit coupling. The free electrons' damping isn't calculated, but taken as 0.1 eV. The transitions between bands are smeared by 0.1 eV, and their lifetimes, which would smooth peaks and dips, are left out.", "A reflectance is a flat surface's at normal incidence, and the colour is that of its mirror reflection in daylight. They and ε are means over polarisations. The film is free-standing and has that mean ε, and the sunlight is AM1.5G. The sphere is far smaller than the wavelength, and a value for a range is a mean over photon energy. The dip is the lowest clear local minimum from 390 to 750 nm, and its place is only rough.", "The lowest plasmon is taken as the first energy at which ε₁ rises through zero with an ε₂ under 2, or under 5 if that zero is sharp. The strongest peak of energy loss can lie far higher. Over 8 eV ε₁ often grazes zero, so the plasmon can be many eV wide, and another zero could have counted. Its energy hasn't been tested against measurement.", "The remaining notes are on the crystal's structure and ground state.", "r²SCAN puts grey tin, the reference for Sn, about 0.1 eV per atom too far below white tin, the metal (against the real difference in Mehl et al., arXiv:2010.07168). So a metal's formation energy can be about 0.1 eV too high for each Sn atom, as our fit to measured intermetallics also finds, with a wide scatter. That changes its energy above the hull only where elemental Sn is a competing phase."], "structure": {"cell": {"a": 4.955, "c": 10.911}, "sites": [["Ba", "2g", 0, 0.5, 0.2559], ["Mg", "1a", 0, 0, 0], ["Ga", "1c", 0.5, 0.5, 0.5], ["Ga", "1d", 0, 0, 0.5], ["Ga", "2g", 0, 0.5, 0.8736], ["Sn", "1b", 0.5, 0.5, 0], ["Sn", "2g", 0, 0.5, 0.6234]], "relaxed_in": "r²SCAN", "starting_structure": "a calculated one from the Alexandria database"}, "values": {"unscreened_plasma_energy_of_free_electrons_eV": 4.14, "least_unscreened_plasma_energy_over_polarisations_eV": 1.18, "polarisation_of_plasmon_and_onset": "across c", "lowest_plasmon_eV": 11.58, "interband_onset_eV": null, "reflectance_percent": {"450 nm": 60, "550 nm": 58, "633 nm": 57, "650 nm": 58}, "permittivity_at_633_nm": {"ε1": -0.24, "ε2": 23}, "dip_in_reflectance": {"wavelength_nm": 610, "reflectance_percent": 57}, "interband_ε2": {"0.5 eV": 45, "0.75 eV": 38, "1 eV": 32, "1.25 eV": 29, "1.5 eV": 28, "2 eV": 23, "3 eV": 17, "5 eV": 4.9}, "plasmonic_quality_−ε1/ε2_at_633_nm": 0.01, "colour_CIELAB": {"L*": 81, "a*": 0, "b*": -1, "C*": 1}, "sunlight_absorbed_by_an_opaque_piece_percent": 39, "daylight_through_a_10_nm_film_percent": 19, "width_of_hyperbolic_range_eV": 0.09, "absorption_of_a_small_sphere_in_water_um2_per_um3": {"400 to 700 nm": 13, "700 to 1350 nm": 4.4}, "mean_interband_ε2_from_800_to_2500_nm": 33}, "ground_state": {"method": "r²SCAN", "program": "dft", "energy_above_hull_meV_per_atom": 77, "magnetic_order": "none"}, "notes_on_the_results": {"notes": ["The free electrons' plasma energy is 4.14 eV (5.0 across c and 1.2 along c). The plasmon is given for light polarised across c, where the crystal conducts best. With the transitions between bands, the lowest plasmon lies at 11.58 eV, where that polarisation's ε₁ rises through zero and ε₂, with the free electrons' part, is 0.27.", "For light polarised across c, the ε₂ of the transitions between bands is already over 1 at 0.3 eV, the lowest energy that is looked at, so no onset is given. A clear window, in which it stays under 1 just above the plasmon, is looked for only where the plasmon lies under 5 eV.", "At 633 nm, by axis, ε is −4.2 + 21i across c and 7.6 + 26i along c. Depending on the polarisation, it reflects 59% across c and 54% along c, a contrast of 4 points by the unrounded values.", "The absorption of a small sphere of it in water has no strong, clear peak between 0.5 and 5 eV, but rises to 99 μm² per μm³ by 5 eV. The sphere's plasmon needs ε₁ near −3.5 and a small ε₂.", "From 0.3 eV, the lowest energy that is looked at, to 0.39 eV the crystal is hyperbolic: ε₁ is negative for one polarisation and positive for another, and in both larger in size than ε₂. The loss matters least at 0.30 eV, where ε is −189 + 164i across c and 44 + 33i along c. Its upper end is set by the positive ε₁, and just beyond it ε is 36 + 38i along c."]}, "run_times": {"this_property": ["r²SCAN single point with independent-particle optics (10 atoms, 216 k-points, 148 bands, k·p interpolation between the k-points): 71 s on 4 vCPUs (AMD EPYC)."]}}